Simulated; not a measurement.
{"property": "adsorption energy", "adsorbate": "MgCp2", "adsorbate_name": "bis(cyclopentadienyl)magnesium", "adsorbate_formula": "C10H10Mg", "surface": "α-quartz SiO₂(0001) with 9.7 geminal silanols per nm²", "series": ["Adsorption of the compounds MCp2 on α-quartz SiO₂(0001) with 9.7 geminal silanols per nm², changing the central atom M", "Adsorption of MgCp2 on hydroxylated SiO₂, changing its form and face"], "definition": "The energy of the slab with one adsorbate, less those of the relaxed clean slab and the free adsorbate, so that a negative one means binding. It has no zero-point, thermal or spin–orbit term.", "method": "Plane-wave PAW DFT, with a dipole correction and Gaussian smearing of 0.01 eV, extrapolated to none. r²SCAN+rVV10 relaxed the slabs at a cutoff of 570 eV with the Γ point. rev-vdW-DF2, RPBE-D3, HSE06-D3 and ωB97M-V are self-consistent single points on those structures, at 510 eV (570 for ωB97M-V). D3 is the dftd3 library's, with zero damping for RPBE and Becke–Johnson damping for HSE06. The free adsorbate is in a box, at Γ, relaxed from a conformer that the learned potential OrbMol chose. The DFT code's cutoffs are the middle of a smooth edge, and its single points have its search for lower electronic states. The slab's runs have no spin, and that with the adsorbate was tested for a magnetic state.", "slab": "The slab was cut from the bulk crystal, with five planes of Si. Its lowest layers are held at the bulk's places, and their cut bonds are capped with OH. Its top was annealed with the learned potential PET-MAD-S 1.6, and r²SCAN+rVV10 then chose among several forms. Its cell has 35 Si, 84 O and 28 H, and one adsorbate on one side, which is 0.70 per nm².", "search": "The learned potential PET-MAD with D3 and another learned potential proposed poses from 240 starts and 48 further moves. DFT took a few steps in 14 trials, and went on to relax 4. The search was for the whole molecule, and didn't look for its reactions, whose products may lie much lower. A further search with PET-MAD, from 80 more starts, let the molecule's ligands slip on its metal, and DFT's trials include its best whole poses. Starts were put in contact, so a barrier may lie between the gas and a structure here.", "known_errors": "Against 14 measured energies of small molecules on hydroxylated silica, r²SCAN+rVV10 failed our check. It missed them by 0.51 eV on average (95% of their mean), mostly binding too strongly, and changes between like cases by 0.30 eV (326%). The other methods' errors in the energies were 83% in rev-vdW-DF2, 78% in RPBE-D3, 101% in HSE06-D3 and 93% in ωB97M-V. All but one of those cases set a powder against the best site of a small patch of glass, which has deep hollows and strained Si. They leave out additions across a Si–O bond, by a rule made after the first results. On quartz, the one crystal, r²SCAN+rVV10's error was 5%. None of those adsorbates had Mg. In 76 adsorptions of molecules on silicon and, less often, its oxide and nitride, mostly weak ones, the mean differences from our values corrected to CCSD(T) were 8% (0.05 eV) for r²SCAN+rVV10, 10% for rev-vdW-DF2, 12% for ωB97M-V, 15% for RPBE-D3 and 17% for HSE06-D3. In 70 random cases, two searches that were at least as thorough as this one differed by over 0.05 eV in five (by up to 1.2 eV, or about 50%), and in a sixth only one of them found a minimum with the molecule whole. So a lower structure is missed in a few per cent or more. In 25 cases, 1.3 to 2 times the area moved the energy by 0.02 eV on average (1%), and 0.19 at most. In 27 cases on nine crystalline faces, a slab half as thick again moved it by 0.01 eV on average (1%) and 0.08 at most, but on rutile TiO₂(110) the thickness moved it by up to 0.3 eV (12%).", "adsorption_energy_eV": {"r²SCAN+rVV10": -0.51, "rev-vdW-DF2": -0.38, "RPBE-D3": -0.42, "HSE06-D3": -0.48, "ωB97M-V": -0.55}, "agreement": "The 5 functionals agree on the sign. They span 0.17 eV, or 33% of r²SCAN+rVV10's value.", "log10_of_the_desorption_rate_per_s": {"about": "Only an estimate, which takes the binding energy for the barrier. Its prefactor of 1e16 per second is assumed, and could be off by two or three powers of ten. Each 0.1 eV of error in the energy is about another, and r²SCAN+rVV10 mostly binds too strongly, so the true rate is probably higher, and may lie outside the range. A reaction may come first.", "150 °C": {"r²SCAN+rVV10": 10, "range_over_the_functionals": [9, 11]}, "300 °C": {"r²SCAN+rVV10": 12, "range_over_the_functionals": [11, 13]}}, "in_r²SCAN+rVV10": {"geometry": {"about": "A bond here is a distance within 0.4 Å of the sum of two covalent radii, or 0.3 Å with H.", "binding": "No atom of it is within bonding distance of the surface, and it has no ordinary hydrogen bond.", "pair_that_comes_nearest_to_a_bond_ang": {"adsorbate Mg to surface O": 3.26}, "height_of_its_lowest_C_over_the_outermost_O_ang": 2.13, "its_most_changed_bonds_free_and_adsorbed_ang": {"Mg–C": [[2.322, 2.35], [2.322, 2.346], [2.322, 2.344], [2.322, 2.344]]}, "largest_move_in_the_slab_but_for_H_ang": {"O": 0.04}, "shortest_distance_to_its_periodic_images_ang": 6.89}, "parts_of_the_energy_eV": {"straining_the_slab": 0.01, "straining_the_adsorbate": 0.05, "joining_the_two_in_those_shapes": -0.57}, "rVV10's_term_within_the_whole_eV": -0.4, "bader_charges_e": {"net_on_the_adsorbate's_atoms": 0.02}, "dipole_of_the_free_adsorbate_debye": 0.0, "shift_of_the_vacuum_level_on_adsorption_eV": 0.04, "other_relaxed_structures": [{"binding": "Its Mg is bonded to 1 O of the surface.", "closest_bonds": ["adsorbate Mg (which had bonds to 10 C) to surface O (which had bonds to 1 H and 1 Si), 2.46 Å"], "energy_from_the_same_zero_eV": -0.5}], "structure": {"about": "In Å, from the slab's nearest atom, with z along the outward normal.", "cell_ang": [[12.878, 0.0, 0.0], [-6.439, 11.153, 0.0], [0.0, 0.0, 30.0]], "adsorbate": ["Mg -0.45 2.09 3.10", "C 1.86 2.49 3.00", "C 1.43 2.79 4.32", "C 0.54 3.89 4.25", "C 0.40 4.26 2.89", "C 1.22 3.40 2.12", "H 2.57 1.72 2.72", "H 1.74 2.28 5.22", "H 0.04 4.35 5.08", "H -0.21 5.07 2.50", "H 1.36 3.44 1.05", "C -1.41 0.38 4.36", "C -2.35 1.44 4.29", "C -2.73 1.59 2.93", "C -2.02 0.63 2.17", "C -1.20 -0.12 3.05", "H -0.93 0.02 5.26", "H -2.72 2.02 5.12", "H -3.45 2.30 2.55", "H -2.12 0.46 1.11", "H -0.56 -0.94 2.78"], "nearest_atoms_of_the_slab": ["H 0.00 0.00 0.00", "O 0.92 3.02 -1.39", "H 3.69 3.20 0.05", "H -2.23 2.81 0.06", "H 2.39 1.22 0.11", "H -0.94 4.77 -0.01", "O -2.76 -0.16 -1.38", "H 1.52 5.99 0.19", "O 3.34 1.41 0.12", "H -1.29 -1.96 0.13", "O -0.52 5.64 -0.18", "O -0.33 -1.76 0.12", "O -4.18 2.46 -0.18", "O -1.28 3.01 0.08", "H -4.58 1.59 0.01", "O 0.41 0.87 -0.19", "Si -0.33 2.11 -0.92", "O -4.93 -0.16 0.10", "O 4.11 4.05 -0.19", "O 2.46 6.22 0.13", "Si -4.01 -1.07 -0.89", "O -3.26 -2.31 -0.18", "Si 3.36 5.31 -0.88", "O -1.24 1.75 -2.21", "O 2.44 4.95 -2.17", "Si 1.38 3.86 -2.70", "Si -2.31 0.66 -2.70"]}}, "orbital_levels_from_the_vacuum_eV": {"about": "A thin slab's edges differ from a thick crystal's, and may be those of either face. An empty level within 1.2 eV of the vacuum is left out.", "r²SCAN+rVV10": {"clean_slab_over_the_whole_zone": {"highest_filled": -8.37, "lowest_empty": -1.91}, "free_adsorbate": {"highest_filled": -5.53}, "with_the_adsorbate_on_the_mesh": {"highest_filled": -5.53, "lowest_empty": -1.94, "shares_of_those_on_the_adsorbate": [0.99, 0.02]}}, "HSE06": {"clean_slab_over_the_whole_zone": {"highest_filled": -9.29, "lowest_empty": -1.64}, "free_adsorbate": {"highest_filled": -5.96}, "with_the_adsorbate_on_the_mesh": {"highest_filled": -5.94, "lowest_empty": -1.68, "shares_of_those_on_the_adsorbate": [0.99, 0.02]}}}, "runs_below": "They are those on the slab with its adsorbate, and any that ran out of memory. The references' had like inputs, and are left out with their warnings. The first steps were stopped after six on purpose, which the DFT code can call a failure.", "run_times": ["relaxations with a learned potential, and not DFT (168 atoms): 47 s on one shared H100.", "search for poses with the learned potential PET-MAD-S 1.6.0 and D3, 2 runs (168 atoms): 1,695 to 2,519 s each on 16 vCPUs (AMD EPYC, Intel Xeon).", "r²SCAN+rVV10 first steps from several poses in the DFT code, 4 runs (168 atoms): 231 to 724 s each on 8 vCPUs (AMD EPYC, Intel Xeon).", "r²SCAN+rVV10 relaxation, 4 runs (168 atoms): 31 to 50 s each on 8 vCPUs (AMD EPYC).", "r²SCAN+rVV10 single point, 3 runs (168 atoms): 164 to 261 s each on 8 vCPUs (AMD EPYC).", "rev-vdW-DF2 and RPBE single points (168 atoms): 38 s on 8 vCPUs (AMD EPYC).", "HSE06 single point (168 atoms): 13 s on one H200.", "ωB97M-V single point (168 atoms): 25 s on one H200."]}